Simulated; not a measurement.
{"formula": "CsCoTiSe3", "space_group": "P2_1/m", "property": "electric field gradients and quadrupole couplings", "method": {"name": "r²SCAN+rVV10", "program": "dft", "known_error": "In our tests on 74 crystals, none a known magnet or with a U, 83 quadrupole couplings lay typically 10% from the measured ones, but small ones can be far off, and in four salts with nearly degenerate d orbitals Fe's Mössbauer splittings were mostly 1.6 to 3 times too large."}, "notes": ["The gradients are for atoms at rest. Vzz is the tensor's principal value of largest size. A coupling is the size of eQVzz/h, for the isotope's tabulated quadrupole moment Q (Stone, IAEA, INDC(NDS)-0833, 2021). A site's number counts its element's sites in the structure's order.", "The gradients are those of the magnetic state, whose order, uneven filling of the orbitals or slight distortion can give a site a gradient or an asymmetry that the structure's symmetry forbids. Where it makes a site's atoms differ, the largest is given. An NQR line leaves out the hyperfine field of that order, which would split it.", "The remaining notes are on the crystal's structure and ground state.", "A non-collinear magnetic order, of which none was calculated, may be lower.", "r²SCAN's large moments can open a gap in a chalcogenide or pnictide of Fe, Co or Ni that is really a metal, as FeSe is, though a real gap may also be over twice as wide.", "r²SCAN+rVV10 can choose the wrong magnetic order, or give one to a crystal that really has none.", "r²SCAN puts the magnetic metals Cr, Fe and Co too low in energy beside many of their compounds, so this crystal's energy above the hull may be too high."], "caution": "The crystal's structure or ground state is in some doubt; see the notes after the results.", "structure": {"cell": {"a": 9.114, "b": 3.745, "c": 9.983, "beta": 117.19}, "sites": [["Cs", "2e", 0.013, 0.25, 0.2623], ["Co", "2e", 0.5307, 0.25, 0.6093], ["Ti", "2e", 0.4681, 0.25, 0.1614], ["Se", "2e", 0.3479, 0.25, 0.8663], ["Se", "2e", 0.6593, 0.25, 0.4406], ["Se", "2e", 0.7386, 0.25, 0.8628]], "relaxed_in": "r²SCAN+rVV10", "starting_structure": "a calculated one from the Alexandria database"}, "values": {"sites": {"Cs": {"Vzz_1e21_V_per_m2": -10.4, "asymmetry": 0.47, "isotope": "133Cs", "quadrupole_coupling_size_MHz": 0.861, "highest_NQR_line_MHz": 0.18}, "Co": {"Vzz_1e21_V_per_m2": 2.69, "asymmetry": 0.4, "Vzz_axis": "at 23° to its shortest bond (to Se)", "isotope": "59Co", "quadrupole_coupling_size_MHz": 27.4, "highest_NQR_line_MHz": 5.76}, "Ti": {"Vzz_1e21_V_per_m2": -2.22, "asymmetry": 0.05, "isotope": "49Ti", "quadrupole_coupling_size_MHz": 13.3, "highest_NQR_line_MHz": 2.84}, "Se1": {"Vzz_1e21_V_per_m2": -5.02, "asymmetry": 0.13}, "Se2": {"Vzz_1e21_V_per_m2": -7.14, "asymmetry": 0.44}, "Se3": {"Vzz_1e21_V_per_m2": 7.76, "asymmetry": 0.58}}}, "ground_state": {"method": "r²SCAN+rVV10", "program": "dft", "energy_above_hull_meV_per_atom": 9, "magnetic_order": "antiferromagnetic"}, "notes_on_the_results": {"notes": ["By Löwdin's projections, Co's d orbitals hold 7.71 electrons, and dxy + dx²−y² − (dxz + dyz)/2 − dz² is +0.14, with z along the axis of Vzz. These counts move charge from anions to cations, so they compare only between sites with like neighbours, and to about 0.03 electron. A positive imbalance makes Vzz more positive, but uneven p orbitals, which aren't counted, often outweigh it.", "The remaining notes are on the crystal's structure and ground state.", "Against the structure on which the magnetic orders were first compared, the lowest one's relaxation strains the crystal by up to 1.1% and shifts atoms by up to 0.12 Å."]}, "run_times": {"this_property": ["r²SCAN+rVV10 single point with electric field gradients (12 atoms, 144 k-points, spin-polarised): 2.4 min on 16 vCPUs (Intel Xeon).", "r²SCAN+rVV10 single point (12 atoms, 144 k-points, spin-polarised): 94 s on 16 vCPUs (Intel Xeon).", "Together these used 63 vCPU-minutes."]}}